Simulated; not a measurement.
{"formula": "BiVO4", "space_group": "I4_1/a", "property": "effective masses", "method": {"name": "r²SCAN without spin–orbit coupling or phonons, as the bare bands' conductivity masses, averaged over each edge's carriers at 300 K", "program": "The DFT code and BoltzTraP2 26.3.1", "known_error": "Without spin–orbit coupling, masses in compounds of Tl, Pb, Bi, Po or At can be far off, and in our tests on two lead chalcogenides were about four times the measured ones or more."}, "notes": ["A carrier's mass is the harmonic mean over directions.", "The distance to the next band is the least at one k-point, among the states within 0.1 eV of the edge.", "Spin–orbit coupling on its heavy atoms can change the masses markedly.", "Coordinates of k are in the reciprocal axes of the conventional cell.", "The remaining notes are on the crystal's structure and ground state.", "With spin–orbit coupling a gap in r²SCAN is usually too narrow, so it needn't be nearer the real one than the gap without."], "values": {"electron_mass_mₑ": 1.4, "electron_masses_by_direction_mₑ": {"in the ab plane": 0.96, "along c": 8.2}, "electron_density_of_states_mass_mₑ": 4.5, "effective_density_of_conduction_states_at_300_K_per_cm3": 2.4e+20, "conduction_bottom_at": "near k = (0.49, 0.09, 0)", "distance_to_the_next_conduction_band_eV": 0.34, "hole_mass_mₑ": 1.3, "hole_masses_by_direction_mₑ": {"in the ab plane": 1.1, "along c": 1.9}, "hole_density_of_states_mass_mₑ": 4.5, "effective_density_of_valence_states_at_300_K_per_cm3": 2.4e+20, "valence_top_at": "near k = (0.36, 0.32, 0)", "distance_to_the_next_valence_band_eV": 0.48}, "structure": {"origin_choice": 2, "cell": {"a": 5.121, "c": 11.621}, "sites": [["Bi", "4a", 0, 0.25, 0.125], ["V", "4b", 0, 0.25, 0.625], ["O", "16f", 0.1391, 0.0011, 0.7037]], "relaxed_in": "r²SCAN", "starting_structure": "a measured one from the Crystallography Open Database"}, "ground_state": {"method": "r²SCAN", "program": "dft", "energy_above_hull_meV_per_atom": 0, "magnetic_order": "none"}, "notes_on_the_results": {"notes": ["The conduction band comes within 0.02 eV of its bottom at a point near k = (0.5, 0.09, 0) too.", "The valence band comes within 0.02 eV of its top at a point near k = (0.35, 0.34, 0) too.", "The remaining notes are on the crystal's structure and ground state.", "The crystal's relaxation began in space group C2/c with 12 atoms in the primitive cell, and ended within 0.03 Å of the higher symmetry of space group I4_1/a.", "Without spin–orbit coupling, a wide gap in r²SCAN of an oxide of Bi is typically within about 10% of the measured edge of absorption."]}, "run_times": {"this_property": ["r²SCAN single point with band energies, 2 runs (12 atoms, 75 k-points): 12 s (bands at 2 k-points) and 23 s (bands at 103 k-points) on 4 vCPUs.", "r²SCAN single point with band energies, 4 runs (12 atoms, 75 k-points): from 10 s (bands at 252 k-points) to 15 s (bands at 320 k-points) on 16 vCPUs, summing to 51 s.", "BoltzTraP2, band interpolation and Boltzmann transport (12 atoms, 4 bands, 600 irreducible k-points): 8 s on 4 vCPUs (Intel Xeon).", "Together these used 16 vCPU-minutes."]}}